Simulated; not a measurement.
{"formula": "KMgF3", "space_group": "Pm-3m", "property": "the optical frequencies, with the atoms that move in each", "method": {"name": "lattice dynamics at Γ, starting from the crystal as relaxed in rVV10", "program": "VASP 6.6.1", "run_in": "rVV10", "as_run": ["VASP calculated the vibrations at Γ from displacements in rVV10, for the relaxed crystal."], "in_general": "The harmonic frequencies at the zone centre of the primitive cell are calculated in the ground state's own method and magnetic order, for a metal or an insulator. They leave out the longitudinal shift, anharmonicity and the rest of the zone, so they can't show that a crystal is stable. Against 15 or more crystals' measurements, r²SCAN's and HSE06's highest frequency was typically 2 or 3% off, more if soft. Our DFT code gives the force constants, or VASP the forces on displaced atoms, from which our own scripts take them. The scripts impose the crystal's symmetry and the acoustic sum rule, and find the modes."}, "notes": ["VASP calculated the vibrations at Γ from displacements in rVV10, for the relaxed crystal."], "values": {"lowest_optical_vibration_at_Γ_in_cm⁻¹": 153, "highest_vibration_at_Γ_without_the_longitudinal_shift_in_cm⁻¹": 467}, "structure": {"cell": {"a": 4.014}, "sites": [["K", "1a", 0, 0, 0], ["Mg", "1b", 0.5, 0.5, 0.5], ["F", "3c", 0, 0.5, 0.5]], "relaxed_in": "rVV10", "starting_structure": "a measured one from the Crystallography Open Database"}, "notes_on_the_results": {"notes": ["Optical vibrations at Γ in cm⁻¹, each with the element that has the largest share of its kinetic energy: 153 (×3, 67% K), 183 (×3, 100% F), 280 (×3, 55% F), 467 (×3, 70% F). In a polar crystal these are the transverse frequencies.", "Each element's frequency in cm⁻¹, if one of its atoms moved in every primitive cell, all in step, with the other atoms held, as a root mean square over sites and directions: K 127, Mg 319 and F 280. The root mean square of all the frequencies at Γ, with the three acoustic ones as zero, is 266 cm⁻¹."]}, "run_times": {"this_calculation": ["VASP, rVV10 forces in one displaced cell for Γ phonons, 8 runs (5 atoms, 128 k-points): 20 to 30 s each on 16 vCPUs, summing to 3.3 min."]}}